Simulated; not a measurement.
{"formula": "CaSi2O5", "space_group": "P-1", "property": "point defect", "of": {"defect": "F on O's site", "site": ["O", "2i", 0.0696, 0.199, 0.387]}, "method": {"name": "r²SCAN supercell at one k-point, searched from several starting structures in PBEsol, corrected for its size, and set against HSE06's band edges", "program": "VASP 6.6.1, with our DFT code for the band edges and the permittivity, and pydefect 0.10.1 for the correction"}, "notes": ["The remaining notes are on the crystal's structure and ground state.", "The measured crystal that matches it was made under high pressure, and may be only metastable at normal pressure.", "The gap in r²SCAN is typically 20 to 30% too narrow, by our tests."], "caution": "Some of these results are doubtful; see the notes after them.", "structure": {"cell": {"a": 6.52, "b": 7.243, "c": 7.55, "alpha": 69.52, "beta": 81.62, "gamma": 84.79}, "sites": [["Ca", "2i", 0.113, 0.5291, 0.2134], ["Ca", "2i", 0.318, 0.9587, 0.3202], ["Si", "1a", 0, 0, 0], ["Si", "1h", 0.5, 0.5, 0.5], ["Si", "2i", 0.1581, 0.1841, 0.5785], ["Si", "2i", 0.3, 0.7468, 0.778], ["Si", "2i", 0.3739, 0.3015, 0.93], ["O", "2i", 0.025, 0.8477, 0.2417], ["O", "2i", 0.0696, 0.199, 0.387], ["O", "2i", 0.1204, 0.8054, 0.9339], ["O", "2i", 0.2167, 0.496, 0.9002], ["O", "2i", 0.2496, 0.3998, 0.5386], ["O", "2i", 0.2537, 0.1002, 0.9853], ["O", "2i", 0.3263, 0.9985, 0.6338], ["O", "2i", 0.3846, 0.6893, 0.5809], ["O", "2i", 0.4499, 0.6573, 0.2554], ["O", "2i", 0.4779, 0.2761, 0.1231]], "relaxed_in": "r²SCAN", "starting_structure": "a measured one from the Crystallography Open Database"}, "values": {"host_band_gap_eV": 6.94, "stable_charges": null, "transition_levels": [{"charges": "+1/0", "above_valence_band_eV": null, "below_conduction_band_eV": null}, {"charges": "0/-1", "above_valence_band_eV": null, "below_conduction_band_eV": null}], "formation_energy_with_fermi_level_at_valence_band_top_eV": {"+1": -3.06, "0": null, "-1": 7.44}, "formation_energy_with_fermi_level_in_mid_gap_eV": 0.41, "growth_for_these_energies": {"favours_the_defect": "most", "chemical_potentials_from_elements_at_0_K_eV": {"F": -4.97, "O": -4.53}, "in_equilibrium_with": ["the phases into which the crystal would decompose, in its place", "elemental Si", "solid SiO₂ from the Materials Project", "solid CaSiO₃ from the Materials Project", "solid CaF₂ from the Materials Project"]}, "unpaired_electrons": {"+1": 0, "0": 1, "-1": 0}}, "ground_state": {"method": "r²SCAN", "program": "our DFT code", "energy_above_hull_meV_per_atom": 62, "magnetic_order": "none"}, "notes_on_the_results": {"notes": ["Charges from +1 to −1 were calculated, in a supercell of 128 atoms whose images lie 10.4 Å apart. There, at one mean-value k-point, away from Γ, VASP relaxed 13 defect structures with PBEsol, and then, with r²SCAN, the best at each charge that the defect held. A relaxation stops, often at its first step in the second functional, once it is predicted to gain under 4 meV more in the first or 8 meV in the second, and that gain is counted. One that runs out of steps may have up to 50 meV left. The size correction (after Kumagai and Oba) uses a static permittivity of 8.5 to 10.2 by axis. Of three sites it is on the one that is lowest at a charge of +1, by 0.20 and 0.47 eV in PBEsol. Its other charges were started only there, and on another site its levels may differ. Of the ten sites that O has, only three were calculated.", "Aligned by the mean electrostatic potential, HSE06's valence-band top lies 0.86 eV below r²SCAN's, and its conduction-band bottom 0.22 eV above r²SCAN's, whose gap is 5.85 eV with the supercell's settings. Unless it is said below, a deep level stays put while those edges move, so its depth changes by that edge's shift.", "The charges' crossing (+1/−1) lies 5.25 eV above the valence-band top.", "At a charge of +1, it has 1 Si at 1.67 Å and 2 Ca at 2.42 to 2.53 Å, where O had 1 Si at 1.60 Å and 2 Ca at 2.31 to 2.40 Å. At a charge of −1, it has 1 Si at 2.01 Å and 3 Ca at 2.32 to 2.80 Å, where O had 1 Si at 1.60 Å and 2 Ca at 2.31 to 2.40 Å (of which 1 Si is now 3.13 Å away), and lies 0.7 Å off the site, and one Si atom has moved 1.0 Å away from the defect's site. At a charge of 0 the defect has the localised electron. 35% of its orbital is on one Si, with 29% in all on two O and 11% on one F nearby. The Si's 3 bonds to O, of 1.60 Å, lengthen by 0.03 Å, and its bond to F, of 1.67 Å, lengthens by 0.77 Å. The Si moves 0.23 Å relative to those neighbours. A bond breaks between one F and one Si, which part from 1.67 to 2.44 Å. A bond forms between one F and one Si, which close from 2.90 to 1.87 Å.", "These energies put the crystal 62 meV per atom above its competing phases of other formulas, so it is taken as level with them, which narrows the chemical potentials' range or fixes them.", "The following capture's numbers are only for information, and aren't settled, since the energy of one of its two charges isn't. At a charge of 0 the defect can capture a hole from the valence-band top, which frees 5.13 eV. The atoms then move, by 4.6 amu^½ Å in mass-weighted distance, and give 3.76 eV to phonons, so the emission peaks at 1.37 eV. Of that relaxation, 0.39 eV is the correction for the cell's size, mostly for the ions' polarisation beyond it. The motion and its forces are only those within the cell. By the forces that set off that motion, the phonons' mean energy is 46 meV, and so the Huang–Rhys factor is 82. That makes the band 0.97 eV wide at half its height in the cold, and 1.16 eV at 300 K. The two states' parabolas cross 0.13 eV up, which is the classical barrier to capture without light. Any error in HSE06's gap passes into these energies.", "At a charge of 0 the electron is loosely trapped. In our tests such ones came out up to 1.1 eV deeper than in HSE06, so that charge's energy and levels aren't settled.", "These numbers aren't settled, and are only for information. The charges that came out stable are +1, 0 and −1. With the Fermi level at the valence-band top, the formation energy came out at 2.07 eV at a charge of 0. A localised carrier's energy is from an orbital of the distorted cell without it, and moves with its band edge from r²SCAN to HSE06. Counted from the valence-band top, the runs put the level (+1/0) at 5.13 eV and the level (0/−1) at 5.37 eV.", "F₂ and O₂ are taken as no richer than at 1000 K and 1 bar, and all else is at 0 K. With the Fermi level less than 3.06 eV above the valence-band top its energy is below zero, so it would form until it had pushed the Fermi level back. No growth is in equilibrium with so unstable a crystal. Its own atoms' chemical potentials are on average 0.06 eV higher than those that are used, and one element's may be many times that, which would shift the formation energies, but not the levels.", "Only the nearest neighbours are listed, so longer bonds may be left out. HSE06 often makes so wide a gap too narrow, by a few tenths of an eV or, in the widest, by over 2 eV, so levels may lie further from one edge or both than is given, and one just inside the true gap may be missed. The edges' error also passes into the formation energies of charged states, and of those with a shallow or localised carrier.", "Another form of this crystal is 1 meV per atom lower, so this one may be unstable to a distortion that this supercell can't hold."], "on_the_method": {"known_error": "Twenty donors' levels were 0.15 eV from measured ones on average, but the seven deeper than 0.1 eV were 0.4 off and the worst 1.4; formation energies were 0.5 eV off for Schottky and Frenkel pairs, nearly all in halides, and a like calculation of neutral oxygen vacancies was 0.8 eV off."}}, "run_times": {"this_property": ["Our DFT code, r²SCAN single point (32 atoms, 36 k-points): 7 s on 16 vCPUs (AMD EPYC).", "Our DFT code, HSE06 single point with band energies (32 atoms, 18 k-points, bands at 2 k-points): 1.8 min on 16 vCPUs (AMD EPYC).", "Our DFT code, r²SCAN single point with band energies (32 atoms, 60 k-points, bands at 4 k-points): 11 s on 16 vCPUs (AMD EPYC).", "Our DFT code, r²SCAN DFPT Γ-point phonons, permittivity and Born charges with their ground state (32 atoms, 36 k-points, further k-points of its own for the field's response): 86 s on 16 vCPUs (AMD EPYC).", "pydefect, finite-size charge corrections, 15 runs: 2 to 4 s each on 4 vCPUs (AMD EPYC), summing to 39 s.", "Its runs, timed or not, include those on the perfect crystal, and any on an element, but not those behind its hull of competing phases."]}}